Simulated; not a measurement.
{"material": "Al0.67Sc0.33N with Gd on 8.33% of the cation sites, stress-free", "series": ["Wurtzites with 4 Gd on cation sites, in a cell of 48 formula units, stress-free: the host changes", "Al0.67Sc0.33N with 4 X on cation sites, in a cell of 48 formula units, stress-free: the element X changes", "Al0.67Sc0.33N with n Gd on cation sites, in a cell of 48 formula units, stress-free: the number n changes"], "method": "Plane-wave PAW DFT in our DFT code, with static nuclei, in a neutral periodic cell of 48 formula units, Al28Sc16Gd4N48. Structures were searched with the learned potential PET-MAD, which also proposed the steps, and relaxed on r²SCAN+rVV10's forces at the k-point (¼, ¼, ¼). Values in r²SCAN, PBEsol and LDA are each relaxed again in that functional, on its own lattice, and HSE06's are single points on the r²SCAN+rVV10 structures. Energies, gaps and charges are taken on four k-points that include Γ, after a search for lower electronic states, which also tries spin in the main method, and in the others if the gap is narrow. A gap is between the last filled and the first empty level there, a defect's included. The smooth cutoff is centred at 570 eV, or 510 eV in HSE06. The cell's size and c/a are free, and it keeps its hexagonal or cubic shape. The cations are in one fixed quasi-random arrangement. The 4f shell of Gd is held in the core. Coordinations are Hoppe's effective ones, with their weighted bond lengths. The layered structure is the wurtzite's own cell, relaxed with each column's mean buckling held at zero, so it needn't be a minimum. Rock salt and zinc blende have a quasi-random arrangement of their own. Two cells' levels are lined up by the mean electrostatic potential at their N atoms. There is no vibrational, surface or interface energy.", "known_errors": ["The checks against measurements give mean differences, for r²SCAN+rVV10 unless another method is named. Our marks were set beforehand. A value's is in brackets, and changes between compositions or stresses have to be within 50% of their size, with 80% going the right way.", "The lattice constant a, against AlScN and GaScN films: 0.8% off on 13 values (mark 1%); the changes are 31% off; 9 of 9 go the right way. This met our marks.", "The ratio c/a, against AlScN, AlBN, GaScN and ZnMgO films: 0.9% off on 20 values (mark 1.5%); the changes are 33% off; 12 of 12 go the right way. This met our marks.", "The HSE06 gap, against AlScN, AlBN, AlYN and ZnMgO films: 12% off on 13 values (mark 10%); the changes are 39% off; 7 of 8 go the right way. This missed our marks.", "The dopant's share past which rock salt is lower than wurtzite, against where it first appears in films: 33% off on 4 values (mark 25%). This missed our marks. It's 49% against 35 to 40% in AlScN, 37% against 58% in ZnMgO, and 19% against 30% in AlCrN.", "Other dopants weren't checked, nor the effects of vacancies or strain.", "VASP's r²SCAN+rVV10 differs by 1% on 7 energies (of 339 meV per formula unit on average).", "In undoped crystals, on 33 energies (of 350 meV per formula unit on average), the differences from the RPA are 3% for r²SCAN+rVV10, 5% for r²SCAN, 9% for PBEsol, 6% for LDA and 4% for HSE06.", "A doped cell's stress-free phases are searched twice, the second time harder. So a lower form may remain.", "Another quasi-random arrangement of the dopants changed 36 energies between phases by 5% on average, and 27 meV per formula unit at most."], "energy_over_the_wurtzite_phase_meV_per_formula_unit": {"layered hexagonal (held flat)": {"r²SCAN+rVV10": 105.7, "r²SCAN": 115.1, "PBEsol": 71.3, "LDA": 65.5, "HSE06": 104.0, "methods_agree_on_the_sign": "yes"}, "rock salt": {"r²SCAN+rVV10": 159.4, "r²SCAN": 203.9, "PBEsol": 86.2, "LDA": 68.1, "HSE06": 173.6, "methods_agree_on_the_sign": "yes"}, "zinc blende": {"r²SCAN+rVV10": 128.4, "r²SCAN": 126.3, "PBEsol": 123.7, "LDA": 129.0, "HSE06": 131.5, "methods_agree_on_the_sign": "yes"}}, "lowest_of_these": {"r²SCAN+rVV10": "wurtzite", "r²SCAN": "wurtzite", "PBEsol": "wurtzite", "LDA": "wurtzite", "HSE06": "wurtzite"}, "changes": {"from": "AlN with Sc on 33.3% of the cation sites, stress-free", "the layered hexagonal (held flat) phase's energy over the wurtzite phase's, in meV per formula unit": {"r²SCAN+rVV10": 30.1, "r²SCAN": 28.8, "PBEsol": 30.6, "LDA": 34.5, "HSE06": 29.9, "methods_agree_on_the_sign": "yes"}, "the rock salt phase's energy over the wurtzite phase's, in meV per formula unit": {"r²SCAN+rVV10": 57.5, "r²SCAN": 56.5, "PBEsol": 59.8, "LDA": 64.8, "HSE06": 64.6, "methods_agree_on_the_sign": "yes"}, "the zinc blende phase's energy over the wurtzite phase's, in meV per formula unit": {"r²SCAN+rVV10": 24.8, "r²SCAN": 24.2, "PBEsol": 24.8, "LDA": 25.8, "HSE06": 24.6, "methods_agree_on_the_sign": "yes"}, "the wurtzite phase's gap, in eV": {"r²SCAN+rVV10": -0.31, "r²SCAN": -0.33, "PBEsol": -0.22, "LDA": -0.18, "HSE06": -0.36, "methods_agree_on_the_sign": "yes"}, "the wurtzite phase's last filled and first empty levels, in eV": {"HSE06": [0.2, -0.16]}}, "phases": {"wurtzite": {"search": "PET-MAD relaxed 51 starts, of which 51 kept this phase, and r²SCAN+rVV10 refined 2.", "r²SCAN+rVV10": {"a_A": 3.326, "c_A": 5.044, "c_over_a": 1.516, "mean_u": 0.3985, "least_and_most_buckling_of_a_column_A": [0.24, 0.66], "volume_per_cation_site_A3": 24.17, "by_element": {"Al": {"coordination": 4.0, "bond_A": 1.916, "bader_charge_e": 2.49}, "Sc": {"coordination": 4.0, "bond_A": 2.088, "bader_charge_e": 1.88}, "Gd": {"coordination": 4.1, "bond_A": 2.243, "bader_charge_e": 1.85}, "N": {"coordination": 3.7, "bond_A": 1.971, "bader_charge_e": -2.23}}}, "r²SCAN": {"a_A": 3.329, "c_A": 5.064}, "PBEsol": {"a_A": 3.332, "c_A": 5.016}, "LDA": {"a_A": 3.308, "c_A": 4.96}, "gap_eV": {"r²SCAN+rVV10": 3.39, "r²SCAN": 3.42, "PBEsol": 2.97, "LDA": 2.96, "HSE06": 4.22}}, "layered hexagonal (held flat)": {"r²SCAN+rVV10": {"a_A": 3.49, "c_A": 4.396, "c_over_a": 1.26, "mean_u": 0.5, "least_and_most_buckling_of_a_column_A": [0.0, 0.0], "volume_per_cation_site_A3": 23.19, "by_element": {"Al": {"coordination": 4.4, "bond_A": 1.982, "bader_charge_e": 2.5}, "Sc": {"coordination": 4.7, "bond_A": 2.123, "bader_charge_e": 1.88}, "Gd": {"coordination": 4.9, "bond_A": 2.258, "bader_charge_e": 1.84}, "N": {"coordination": 4.3, "bond_A": 2.038, "bader_charge_e": -2.24}}}, "r²SCAN": {"a_A": 3.495, "c_A": 4.405}, "PBEsol": {"a_A": 3.494, "c_A": 4.378}, "LDA": {"a_A": 3.467, "c_A": 4.337}, "gap_eV": {"r²SCAN+rVV10": 1.48, "r²SCAN": 1.51, "PBEsol": 1.09, "LDA": 1.02, "HSE06": 2.25}, "last_filled_and_first_empty_levels'_shifts_from_the_wurtzite_phase_eV": {"HSE06": [1.17, -0.8]}}, "rock salt": {"search": "PET-MAD relaxed 51 starts, of which 51 kept this phase, and r²SCAN+rVV10 refined 2.", "r²SCAN+rVV10": {"a_A": 4.316, "volume_per_cation_site_A3": 20.1, "by_element": {"Al": {"coordination": 5.6, "bond_A": 2.081, "bader_charge_e": 2.51}, "Sc": {"coordination": 5.7, "bond_A": 2.185, "bader_charge_e": 1.89}, "Gd": {"coordination": 5.9, "bond_A": 2.3, "bader_charge_e": 1.86}, "N": {"coordination": 5.5, "bond_A": 2.124, "bader_charge_e": -2.25}}}, "r²SCAN": {"a_A": 4.324}, "PBEsol": {"a_A": 4.309}, "LDA": {"a_A": 4.273}, "gap_eV": {"r²SCAN+rVV10": 1.28, "r²SCAN": 1.33, "PBEsol": 0.81, "LDA": 0.72, "HSE06": 2.02}, "last_filled_and_first_empty_levels'_shifts_from_the_wurtzite_phase_eV": {"HSE06": [1.02, -1.19]}}, "zinc blende": {"search": "PET-MAD relaxed 51 starts, of which 51 kept this phase, and r²SCAN+rVV10 refined 2.", "r²SCAN+rVV10": {"a_A": 4.607, "volume_per_cation_site_A3": 24.44, "by_element": {"Al": {"coordination": 4.0, "bond_A": 1.92, "bader_charge_e": 2.48}, "Sc": {"coordination": 4.0, "bond_A": 2.081, "bader_charge_e": 1.86}, "Gd": {"coordination": 4.0, "bond_A": 2.235, "bader_charge_e": 1.83}, "N": {"coordination": 3.7, "bond_A": 1.973, "bader_charge_e": -2.22}}}, "r²SCAN": {"a_A": 4.614}, "PBEsol": {"a_A": 4.605}, "LDA": {"a_A": 4.567}, "gap_eV": {"r²SCAN+rVV10": 2.86, "r²SCAN": 2.89, "PBEsol": 2.46, "LDA": 2.45, "HSE06": 3.62}, "last_filled_and_first_empty_levels'_shifts_from_the_wurtzite_phase_eV": {"HSE06": [-0.01, -0.61]}}}, "r²SCAN+rVV10_structure_of_the_wurtzite_phase": {"cell_A": [[9.979, 0.0, 0.0], [0.0, 11.523, 0.0], [0.0, 0.0, 10.088]], "fractional_positions": {"Al": "0.9984 0.0082 0.0023; 0.1638 0.2380 0.0114; 0.9967 0.1550 0.2527; 0.9939 0.0016 0.5017; 0.1545 0.2447 0.4985; 0.9967 0.1504 0.7516; 0.1604 0.9277 0.2538; 0.9970 0.5007 0.5103; 0.9953 0.6742 0.7542; 0.1610 0.9224 0.7524; 0.3359 0.1685 0.2639; 0.5080 0.4076 0.2683; 0.5111 0.2448 0.5009; 0.3366 0.4939 0.0228; 0.4990 0.7602 0.0006; 0.5089 0.9241 0.2574; 0.5107 0.7573 0.5040; 0.4998 0.9156 0.7456; 0.8367 0.2370 0.0060; 0.6662 0.1611 0.2563; 0.6715 0.9977 0.5045; 0.8337 0.2330 0.5017; 0.6723 0.1541 0.7473; 0.8284 0.9275 0.2561; 0.6715 0.5072 0.5065; 0.8320 0.7552 0.5150; 0.6675 0.6839 0.7460; 0.8368 0.9241 0.7464", "Sc": "0.1650 0.4011 0.2410; 0.9991 0.4929 0.0019; 0.1678 0.7582 0.9802; 0.1646 0.7565 0.5132; 0.3265 0.0013 0.0096; 0.4955 0.2494 0.9958; 0.3346 0.9970 0.4792; 0.3318 0.1554 0.7325; 0.5009 0.4158 0.7254; 0.3405 0.6799 0.2346; 0.3350 0.5027 0.4742; 0.3476 0.6707 0.7523; 0.6650 0.0009 0.9925; 0.8273 0.4025 0.2588; 0.8301 0.7678 0.9845; 0.6628 0.6767 0.2555", "Gd": "0.1765 0.4092 0.7563; 0.9966 0.6784 0.2483; 0.8319 0.4016 0.7350; 0.6568 0.5063 0.9915", "N": "0.9953 0.9990 0.1935; 0.1653 0.2222 0.1996; 0.9954 0.1609 0.4397; 0.1488 0.4086 0.4568; 0.0006 0.9943 0.6893; 0.1476 0.2272 0.6830; 0.0015 0.1671 0.9447; 0.1793 0.4044 0.9922; 0.9928 0.4904 0.2035; 0.1772 0.7776 0.1866; 0.9878 0.6645 0.4719; 0.1467 0.9235 0.4393; 0.0042 0.5192 0.7011; 0.1600 0.7579 0.7251; 0.9946 0.6659 0.9471; 0.1522 0.9340 0.9385; 0.3377 0.0050 0.2280; 0.5018 0.2474 0.2107; 0.3341 0.1823 0.4543; 0.5202 0.4087 0.4598; 0.3310 0.9802 0.6894; 0.5181 0.2359 0.6890; 0.3199 0.1682 0.9413; 0.4710 0.4152 0.9319; 0.3496 0.4912 0.2186; 0.5047 0.7743 0.1862; 0.3468 0.6857 0.4471; 0.5211 0.9132 0.4435; 0.3405 0.5107 0.6744; 0.5141 0.7623 0.6886; 0.3474 0.6557 0.9704; 0.4885 0.9120 0.9336; 0.6651 0.0053 0.2021; 0.8323 0.2270 0.1960; 0.6688 0.1598 0.4450; 0.8324 0.4099 0.4762; 0.6653 0.9943 0.6971; 0.8357 0.2103 0.6845; 0.6757 0.1715 0.9356; 0.8371 0.3938 0.9613; 0.6563 0.4968 0.2165; 0.8172 0.7766 0.1897; 0.6728 0.6712 0.4618; 0.8335 0.9180 0.4495; 0.6615 0.5248 0.6995; 0.8350 0.7605 0.7061; 0.6531 0.6930 0.9333; 0.8459 0.9383 0.9317"}}, "run_times": ["one phase's search with PET-MAD, and its r²SCAN+rVV10 relaxations in our DFT code, 6 runs (96 atoms): 137 to 302 s each on 8 vCPUs (AMD EPYC).", "one route's r²SCAN+rVV10 relaxations and elastic bands in our DFT code, with starts and steps from PET-MAD (96 atoms): 1,099 s on 8 vCPUs (AMD EPYC).", "r²SCAN+rVV10 single points in our DFT code, with a search for lower electronic states and Bader charges (96 atoms): 304 s on 16 vCPUs (AMD EPYC).", "the phases, bands and saddle relaxed again in r²SCAN, in our DFT code, with steps from PET-MAD (96 atoms): 402 s on 8 vCPUs (AMD EPYC).", "r²SCAN single points in our DFT code, with a search for lower electronic states (96 atoms): 132 s on 16 vCPUs (AMD EPYC).", "the phases, bands and saddle relaxed again in PBEsol, in our DFT code, with steps from PET-MAD (96 atoms): 896 s on 8 vCPUs (Intel Xeon).", "PBEsol single points in our DFT code, with a search for lower electronic states (96 atoms): 119 s on 16 vCPUs (AMD EPYC).", "the phases, bands and saddle relaxed again in LDA, in our DFT code, with steps from PET-MAD (96 atoms): 369 s on 8 vCPUs (AMD EPYC).", "LDA single points in our DFT code, with a search for lower electronic states (96 atoms): 98 s on 16 vCPUs (AMD EPYC).", "HSE06 single points in our DFT code, with a search for lower electronic states (96 atoms): 51 s on one H200."]}